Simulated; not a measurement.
{"formula": "Ti2Ta2NbC5", "space_group": "R3m", "property": "orbital make-up of the electronic states", "method": {"name": "r²SCAN, with Löwdin's projections of the states", "program": "our DFT code", "known_error": "In our tests on 61 crystals, our DFT code and VASP agreed within 0.05 eV on a centre and 1 point on a share nine times in ten, but another choice of orbitals often changes a share by 10 to 60% of itself, and typically moves a centre by 0.1 eV, or by 0.3 for an early metal's d and 0.7 for a metal's p."}, "notes": ["Our DFT code projects the states on free atoms' orbitals, made orthogonal by Löwdin's method, and our own script averages over energy, so counts and shares are approximate.", "A shell's centre is the mean energy of the middle 80% of its filled states, over all its element's atoms, and its marks are the means around their 10% and 90% points. Its count includes its share of the bonds, so a formally empty shell has one too.", "Energies are from the Fermi level, and states are counted down to −17 eV. A shell may have gaps between its marks, so its centre is a mean and needn't be a level. Weight in a distant band can pull a mark far out, and the centre too.", "Densities of states are of both spins, and are converged to about 5%, except beside narrow peaks and in dips. Those at the Fermi level are averaged over about 0.1 eV, so beside a steep edge they take in its tail.", "The rest of the states lies in shells that aren't named, such as most elements' outer s, or in no orbital, as between the atoms. Most metals' empty p shells aren't projected on, so their neighbours' counts and shares take in part of that weight.", "These states are calculated without spin–orbit coupling, which would split Ta 5d."], "values": {"filled_shells": {"Ti 3d": {"electrons_per_atom": 2.7, "centre_eV": -3.54, "lower_mark_eV": null, "upper_mark_eV": -1.3}, "Ta 5d": {"electrons_per_atom": 3.7, "centre_eV": null, "lower_mark_eV": null, "upper_mark_eV": -1.4}, "Nb 4d": {"electrons_per_atom": 3.9, "centre_eV": null, "lower_mark_eV": null, "upper_mark_eV": -1.3}, "C 2p": {"electrons_per_atom": 3.4, "centre_eV": -4.22, "lower_mark_eV": -6.4, "upper_mark_eV": -1.8}}, "states_at_the_fermi_level_per_eV_per_atom": 0.29, "mean_states_per_eV_per_atom_in_ranges_from_the_fermi_level": {"−1.5 to 0 eV": 0.21, "−0.3 to 0 eV": 0.28, "0 to 0.3 eV": 0.29, "0 to 1.5 eV": 0.38}, "shares_at_the_fermi_level_percent": {"Ta 5d": 30, "C 2p": 26, "Ti 3d": 22, "Nb 4d": 19, "the rest": 4}, "states_at_the_fermi_level_per_eV_per_atom_of_its_element": {"Ti 3d": 0.32, "Ta 5d": 0.43, "Nb 4d": 0.54, "C 2p": 0.15}}, "structure": {"cell": {"a": 3.126, "c": 38.201}, "sites": [["Ti", "3a", 0, 0, 0], ["Ti", "3a", 0, 0, 0.3974], ["Ta", "3a", 0, 0, 0.1986], ["Ta", "3a", 0, 0, 0.6002], ["Nb", "3a", 0, 0, 0.7972], ["C", "3a", 0, 0, 0.0968], ["C", "3a", 0, 0, 0.3], ["C", "3a", 0, 0, 0.4985], ["C", "3a", 0, 0, 0.6985], ["C", "3a", 0, 0, 0.8994]], "relaxed_in": "r²SCAN", "starting_structure": "a calculated one from the Materials Project"}, "ground_state": {"method": "r²SCAN", "program": "our DFT code", "energy_above_hull_meV_per_atom": 40, "magnetic_order": "none"}, "notes_on_the_results": {"notes": ["Part of Ta 5d lies far down, among the s bands, which pull its lower mark down to −11.3 eV, and can pull its centre too, which comes out at −5.21 eV, so neither is given as a value.", "Part of Nb 4d lies far down, among the s bands, which pull its lower mark down to −10.5 eV, and can pull its centre too, which comes out at −4.73 eV, so neither is given as a value.", "Part of Ti 3d lies far down, among the s bands, which pull its lower mark down to −8.5 eV, so that isn't given as a value.", "Within 1.5 eV of the Fermi level the density of states, per eV and atom and averaged over about 0.1 eV, is highest (0.53) at the upper end of that range. Within 1.5 eV of the Fermi level it is lowest (0.14) at the lower end of that range."]}, "run_times": {"this_property": ["Our DFT code, r²SCAN single point with density of states (10 atoms, 13×13×13 k-mesh, 24×24×24 k-mesh for the density of states): 82 s on 16 vCPUs (AMD EPYC)."]}}